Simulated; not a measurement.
{"formula": "MoS2", "space_group": "P6_3/mmc", "property": "point defect", "of": {"defect": "S vacancy"}, "method": {"name": "DD-RSH-CAM supercell at one k-point, with the atoms relaxed from where r²SCAN+rVV10 left them after a search in PBEsol, and corrected for its size, with r²SCAN+rVV10's changes of energy in a larger supercell of 114 atoms", "program": "VASP 6.6.1, with our DFT code for the band gap and the permittivities, and pydefect 0.10.1 for the correction", "known_error": "Seven anion vacancies' levels were 0.2 eV from measured ones on average; those tests had no larger supercell and no relaxation in the hybrid."}, "notes": ["Charges from +2 to −2 were calculated, in a supercell of 54 atoms whose images lie 9.5 Å apart. There, at one mean-value k-point, away from Γ, VASP relaxed nine defect structures with PBEsol, and then, with r²SCAN+rVV10, the best at each charge that the defect held. A relaxation stops, often at its first step in the second functional, once it is predicted to gain under 4 meV more in the first or 8 meV in the second, and that gain is counted. One that runs out of steps may have up to 50 meV left. The size correction (after Kumagai and Oba) uses a static permittivity of 5.8 to 14.8 by axis."], "caution": "Some of these results are doubtful; see the notes after them.", "values": {"host_band_gap_eV": 1.47, "stable_charges": [0, -1], "transition_levels": [{"charges": "0/-1", "above_valence_band_eV": 0.81, "below_conduction_band_eV": 0.66}], "capture_of_a_carrier": {"charge_before": -1, "captures": "hole", "zero_phonon_line_eV": 0.81, "relaxation_energy_eV": 0.1, "mean_phonon_energy_meV": 28, "huang_rhys_factor": 3.7, "classical_barrier_to_nonradiative_capture_eV": 1.18, "emission_peak_if_radiative_eV": 0.7, "emission_width_at_300_K_eV": 0.18}}, "structure": {"cell": {"a": 3.173, "c": 12.435}, "sites": [["Mo", "2c", "1/3", "2/3", 0.25], ["S", "4f", "1/3", "2/3", 0.6249]], "relaxed_in": "r²SCAN+rVV10", "starting_structure": "a measured one from the Crystallography Open Database"}, "ground_state": {"method": "r²SCAN+rVV10", "program": "our DFT code", "energy_above_hull_meV_per_atom": 0, "magnetic_order": "none"}, "notes_on_the_results": {"notes": ["VASP then relaxed the perfect cell and three of the defect's structures in DD-RSH-CAM, on the same lattice but without dispersion forces. The perfect cell's atoms moved by up to 0.02 Å, which gained 0.23 eV, and the defect's structures were given the same moves beforehand. The valence-band top is the perfect cell's highest level, moved by r²SCAN's step from its k-point to the true top. The gap of 1.47 eV is DD-RSH-CAM's by our DFT code on r²SCAN's structure, less the 0.01 eV by which relaxing narrowed it at the cell's k-point. DD-RSH-CAM's share of exact exchange falls from 100% at short range to 8% at long range, which is the inverse of the crystal's electronic permittivity, and is half way between at 0.3 Å. Where a band edge is made of d levels whose shell isn't full, DD-RSH-CAM's gap can be far too wide: by 1 to 3 eV in the monoxides from MnO to NiO (Liu et al., 2020, J. Phys.: Condens. Matter 32, 015502). In our tests it is 0.7 eV too wide in TiO₂, whose shell is empty, and in LiCoO₂, whose cobalt has no moment, it is 6.5 eV where HSE06 gives 4.2.", "With r²SCAN+rVV10, VASP also relaxed the states that are stable or nearly so in a larger supercell, of 114 atoms whose images lie 13.8 Å apart, and corrected them likewise. That changed their energies by −0.09 eV at 0, −0.16 eV at −1 and −0.16 eV at −2. DD-RSH-CAM wasn't run in that cell, and its energies at those charges are given the same changes.", "As the Fermi level rises through the gap, the defect's charge goes from 0 to −1. (0/−1) lies 0.81 eV above the valence-band top and 0.66 eV below the conduction-band bottom. No positive state was found to be stable in the gap.", "Counting from the valence-band top, the study from r²SCAN+rVV10's energies, in HSE06's gap of 1.5 eV, has (0/−1) at 0.96 eV. That puts (0/−1) 0.51 eV below HSE06's conduction-band bottom.", "At a charge of 0, its 3 nearest Mo (at first 2.39 Å away) move by under 0.05 Å on average. At a charge of −1, with one unpaired electron and 87% of the atoms' spin on three Mo, its 3 nearest Mo (at first 2.39 Å away) move by under 0.05 Å on average.", "The defect's own relaxation in DD-RSH-CAM gained 0.00 eV at 0, 0.04 eV at −1 and 0.02 eV at −2.", "At a charge of −1 the defect can capture a hole from the valence-band top, which frees 0.81 eV. The atoms then move, by 1.3 amu^½ Å in mass-weighted distance, and give 0.10 eV to phonons, so the emission peaks at 0.70 eV. By the forces that set off that motion, the phonons' mean energy is 28 meV, and so the Huang–Rhys factor is 3.7. That makes the band 0.13 eV wide at half its height in the cold, and 0.18 eV at 300 K. The two states' parabolas cross 1.2 eV up, which is the classical barrier to capture without light. Any error in DD-RSH-CAM's gap passes into these energies. Stiff modes rule the phonons' mean energy, so the Huang–Rhys factor is a lower bound. This hybrid's light wasn't checked against measurement.", "The remaining notes are on the crystal's structure and ground state.", "At its size, the gap in r²SCAN+rVV10 is typically 20 to 40% too narrow, by our tests, and can be under half the real one."]}, "run_times": {"this_property": ["Our DFT code, r²SCAN DFPT permittivity and Born charges with their ground state (6 atoms, 243 k-points, 243-point k-mesh for the density and further k-points of its own for the field's response): 32 s on 4 vCPUs (Intel Xeon).", "Our DFT code, RPA@r²SCAN dielectric matrix at one q-point with its ground state (6 atoms, 9 k-points, 973 empty bands, 150 eV screening cutoff): 5 s on 16 vCPUs (AMD EPYC).", "Our DFT code, DD-RSH-CAM single point (6 atoms, 243 k-points): 16 s on 16 vCPUs (AMD EPYC).", "Our DFT code, DD-RSH-CAM's screened stand-in single point with band energies (6 atoms, 243 k-points, bands at 4 k-points): 43 s on 16 vCPUs (AMD EPYC).", "Our DFT code, r²SCAN single point, 2 runs (6 atoms): 4 s (98 k-points) and 9 s (432 k-points) on 4 vCPUs (Intel Xeon).", "Our DFT code, r²SCAN single point with band energies, 4 runs (6 atoms): from 7 s (98 k-points, bands at 8 k-points) to 11 s (98 k-points, bands at 79 k-points) on 4 vCPUs (Intel Xeon), summing to 34 s.", "Our DFT code, HSE06 single point with band energies (6 atoms, 243 k-points, bands at 4 k-points): 47 s on 16 vCPUs (Intel Xeon).", "Our DFT code, r²SCAN DFPT Γ-point phonons, permittivity and Born charges with their ground state (6 atoms, 243 k-points, 243-point k-mesh for the density and further k-points of its own for the field's response): 12 s on 16 vCPUs (Intel Xeon).", "pydefect, finite-size charge corrections, 14 runs: 2 to 3 s each on 4 vCPUs (AMD EPYC), summing to 31 s.", "Its runs, timed or not, include those on the perfect crystal, and the semilocal search for the defect's structures."]}}